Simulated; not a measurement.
{"formula": "PtSeBr2", "space_group": "P-1", "property": "Bader charges", "method": {"name": "r²SCAN+rVV10, with Bader's analysis of the density", "program": "our DFT code", "known_error": "In our tests on over 100 crystals, our DFT code's and VASP's mean charges of an element differed by 0.01 e in the median, and by about 0.3 e at most, in perchlorates, where our DFT code's match a calculation with all the electrons."}, "notes": ["A Bader charge is not an oxidation state: in a salt it's usually smaller, and in an alloy it also counts how the atoms share the space.", "Our own script averages the atoms' charges, and gives any maximum of the density on a bond between two like atoms of a non-metal or metalloid to those atoms.", "The values leave out spin–orbit coupling.", "The remaining notes are on the crystal's structure and ground state.", "In our tests on compounds of Rh, Ir, Pd, Pt or Au with oxygen or a halogen, the gap in r²SCAN+rVV10 was typically 30 to 50% narrower than HSE06's, which may itself be too wide."], "structure": {"cell": {"a": 3.991, "b": 6.792, "c": 8.085, "alpha": 72.08, "beta": 82.12, "gamma": 79.98}, "sites": [["Pt", "2i", 0.2327, 0.2373, 0.0017], ["Se", "2i", 0.3459, 0.0037, 0.8251], ["Br", "2i", 0.1307, 0.4684, 0.1992], ["Br", "2i", 0.3308, 0.7937, 0.4283]], "relaxed_in": "r²SCAN+rVV10", "starting_structure": "a calculated one from the Alexandria database"}, "values": {"mean_charges_e": {"Pt": 0.18, "Se": 0.3, "Br": -0.24}, "mean_basin_volumes_Å3": {"Pt": 20.6, "Se": 20.5, "Br": 30.6}}, "ground_state": {"method": "r²SCAN+rVV10", "program": "our DFT code", "energy_above_hull_meV_per_atom": 59, "magnetic_order": "none"}, "run_times": {"this_property": ["Our DFT code, r²SCAN+rVV10 single point with Bader charges (8 atoms, 200 k-points): 17 s on 16 vCPUs (Intel Xeon)."]}}